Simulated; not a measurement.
{"formula": "HoAl3(BO3)4", "space_group": "R32", "property": "point defect", "of": {"defect": "Al on Ho's site"}, "method": {"name": "r²SCAN supercell at one k-point, searched from several starting structures in PBEsol, relaxed in VASP, given its energies by single points in our DFT code, corrected for its size, and set against HSE06's band edges", "program": "VASP 6.6.1 for the supercells' structures, with our DFT code for their energies, our DFT code for the band edges and the permittivity, and pydefect 0.10.1 for the correction", "known_error": "This sort of defect wasn't checked systematically, but donors' levels deeper than 0.1 eV were 0.4 eV from measured ones on average, and anion vacancies' 0.6 eV; formation energies were 0.5 eV off for Schottky and Frenkel pairs, nearly all in halides, and a like calculation of neutral oxygen vacancies was 0.8 eV off. All those tests but the oxygen vacancies' had VASP's energies for the supercells, and not our DFT code's. The cells weren't relaxed again in our DFT code, which would usually change the energies only slightly. A capture's relaxation and emission peak are more sensitive to that."}, "notes": ["Charges from +2 to −2 were calculated, in a supercell of 120 atoms whose images lie 11.0 Å apart. There, at one mean-value k-point, away from Γ, VASP relaxed 15 defect structures with PBEsol, and then, with r²SCAN, the best at each charge that the defect held. A relaxation stops, often at its first step in the second functional, once it is predicted to gain under 4 meV more in the first or 8 meV in the second, and that gain is counted. One that runs out of steps may have up to 50 meV left. The size correction (after Kumagai and Oba) uses a static permittivity of 9.7 to 11.0 by axis.", "Aligned by the mean electrostatic potential, HSE06's valence-band top lies 0.92 eV below r²SCAN's, and its conduction-band bottom 0.28 eV above r²SCAN's, whose gap is 6.32 eV with the supercell's settings. The 4f electrons of Ho are held in the core, so any band edge, level or trapping that they would bring is left out. Unless it is said below, a deep level stays put while those edges move, so its depth changes by that edge's shift.", "The remaining notes are on the crystal's structure and ground state.", "Ho is calculated as trivalent, with its 4f electrons held in the core, so their moment and levels are left out. Its PAW file is pslibrary's, regenerated with an added f projector that was set by agreement with VASP.", "The gap in r²SCAN is usually too narrow, but the 4f levels that are left out, above all Pr's and Tb's, can really lie inside a wide gap, and make the real one narrower still."], "caution": "Some of these results are doubtful; see the notes after them.", "values": {"host_band_gap_eV": 7.53, "stable_charges": [0, -1, -2], "transition_levels": [{"charges": "0/-1", "above_valence_band_eV": 6.09, "below_conduction_band_eV": 1.43}, {"charges": "-1/-2", "above_valence_band_eV": 6.71, "below_conduction_band_eV": 0.81}], "formation_energy_with_fermi_level_at_valence_band_top_eV": {"0": 2.01, "-1": 8.11, "-2": 14.82}, "formation_energy_with_fermi_level_in_mid_gap_eV": 2.01, "growth_for_these_energies": {"favours_the_defect": "most", "chemical_potentials_from_elements_at_0_K_eV": {"Al": -2.12, "Ho": -4.76}, "in_equilibrium_with": ["solid Al₈O₅(BO₄)(BO₃)₃", "solid Al₄B₆O₁₅ from the Materials Project"]}, "opposite_growth": {"chemical_potentials_from_elements_at_0_K_eV": {"Al": -6.59, "Ho": -8.75}, "in_equilibrium_with": ["solid HoBO₃ from the Materials Project"], "adds_to_formation_energy_eV": 0.48}, "unpaired_electrons_outside_4f_shells": {"0": 0, "-1": 1, "-2": 0}, "capture_of_a_carrier": {"charge_before": -1, "captures": "hole", "zero_phonon_line_eV": 6.09, "relaxation_energy_eV": 1.86, "mean_phonon_energy_meV": 64, "huang_rhys_factor": 28.8, "classical_barrier_to_nonradiative_capture_eV": 2.42, "emission_peak_if_radiative_eV": 4.24, "emission_width_at_300_K_eV": 0.88}}, "structure": {"cell": {"a": 9.276, "c": 7.208}, "sites": [["Ho", "3a", 0, 0, 0], ["Al", "9d", 0.5556, 0, 0], ["B", "3b", 0, 0, 0.5], ["B", "9e", 0.4433, 0, 0.5], ["O", "9e", 0.5916, 0, 0.5], ["O", "9e", 0.8512, 0, 0.5], ["O", "18f", 0.033, 0.2164, 0.1872]], "relaxed_in": "r²SCAN", "starting_structure": "a measured one from the Crystallography Open Database"}, "ground_state": {"method": "r²SCAN", "program": "our DFT code", "energy_above_hull_meV_per_atom": 0, "magnetic_order_without_4f_moments": "none"}, "notes_on_the_results": {"notes": ["The formation energies and levels are from single points in our DFT code with r²SCAN, at the same k-point, on the structures that VASP relaxed: the perfect cell's and the defect's at charges of 0, −1 and −2, and also as the trapped hole distorts it. The elements' energies are our DFT code's too, as the chemical potentials are. The structures, the spins, the orbitals that decide which states count and the relaxation that follows a capture are VASP's. So are r²SCAN's own gap and band edges above, and the energy by which the perfect crystal traps a carrier, which therefore compares only roughly with the energies here. Our DFT code holds the 4f electrons of Ho in the core too, with an f projector that was set by agreement with VASP.", "At a charge of 0, it has 6 O at 2.07 to 2.10 Å, where Ho had 6 O at 2.31 Å. At a charge of −1, with one unpaired electron and 58% of the atoms' spin on one Al, it has 3 O at 1.93 Å, where Ho had 6 O at 2.31 Å (of which 3 O are now 2.79 Å away), and lies 0.5 Å off the site. At a charge of −2, it has 6 O at 2.49 to 2.53 Å and 6 B at 3.02 Å, where Ho had 6 O at 2.31 Å and 6 B at 2.98 Å. At a charge of +1 the defect has the localised hole. 73% of its orbital is on one O, with 10% on another O nearby. The first O's bond to B, of 1.39 Å, shortens by 0.01 Å, and its 2 bonds to Al, of 1.94 to 2.10 Å, change by between −0.05 and +0.97 Å. The O moves 0.59 Å relative to those neighbours.", "At a charge of −1 the defect can capture a hole from the valence-band top, which frees 6.09 eV. The atoms then move, by 4.9 amu^½ Å in mass-weighted distance, and give 1.86 eV to phonons, so the emission peaks at 4.24 eV. Of that relaxation, 0.45 eV is the correction for the cell's size, mostly for the ions' polarisation beyond it. The motion and its forces are only those within the cell. By the forces that set off that motion, the phonons' mean energy is 64 meV, and so the Huang–Rhys factor is 29. That makes the band 0.81 eV wide at half its height in the cold, and 0.88 eV at 300 K. The two states' parabolas cross 2.4 eV up, which is the classical barrier to capture without light. Any error in HSE06's gap passes into these energies. Stiff modes rule the phonons' mean energy, so the Huang–Rhys factor is a lower bound. The hole is taken from its band's edge, though by this method it first traps itself in this crystal, by 1.00 eV, which would lower the zero-phonon line by as much. In our tests in GaN, this method's emission peaks were 0.15 to 0.9 eV too low.", "A hole traps itself beside it by 1.07 eV, and in the perfect crystal by 1.00 eV, both by VASP, so the defect hardly binds it, and the energy and levels at a charge of +1 aren't counted.", "These numbers aren't settled, and are only for information. With the Fermi level at the valence-band top, the formation energy came out at 0.93 eV at a charge of +1. A localised carrier's energy is from an orbital of the distorted cell without it, and moves with its band edge from r²SCAN to HSE06. Counted from the valence-band top, the runs put the level (+1/0) at 1.08 eV.", "O₂ is taken as no richer than at 1000 K and 1 bar, and all else is at 0 K. With the Fermi level less than 0.12 eV below the conduction-band bottom its energy is below zero, so it would form until it had pushed the Fermi level back.", "By this method, the last electron at a charge of −2 is bound hardly more deeply, if at all, than one that traps itself in the perfect crystal, which gains 1.22 eV with its self-interaction avoided. So it may belong or pass to the host, and that charge may not be stable. An electron that might trap itself beside it wasn't sought. This Al has its usual valence at a charge of 0, so at −2 the last electrons may be trapped on the host's atoms beside it. Only the nearest neighbours are listed, so longer bonds may be left out. HSE06 often makes so wide a gap too narrow, by a few tenths of an eV or, in the widest, by over 2 eV, so levels may lie further from one edge or both than is given, and one just inside the true gap may be missed. The edges' error also passes into the formation energies of charged states, and of those with a shallow or localised carrier."]}, "run_times": {"this_property": ["Our DFT code, r²SCAN single point (20 atoms, 4×4×4 k-mesh): 17 s on 4 vCPUs (Intel Xeon).", "Our DFT code, HSE06 single point with band energies (20 atoms, 28 k-points, bands at 4 k-points): 47 s on 16 vCPUs (Intel Xeon).", "Our DFT code, r²SCAN single point with band energies (20 atoms, 100 k-points, bands at 4 k-points): 16 s on 4 vCPUs (Intel Xeon).", "Our DFT code, r²SCAN DFPT Γ-point phonons, permittivity and Born charges with their ground state (20 atoms, 4×4×4 k-mesh): 4.5 min on 16 vCPUs (AMD EPYC).", "pydefect, finite-size charge corrections, 22 runs: 2 to 5 s each on 4 vCPUs, summing to 57 s.", "Our DFT code, r²SCAN single point, 5 runs (120 atoms, 1 k-point): from 9 s to 29 s on 16 vCPUs (Intel Xeon), summing to 76 s.", "Our DFT code, r²SCAN single point with band energies (20 atoms, 100 k-points, bands at 16 k-points): 6 s on 16 vCPUs (Intel Xeon).", "Its runs, timed or not, include those on the perfect crystal, and any on an element, but not those behind its hull of competing phases."]}}